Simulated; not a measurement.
{"formula": "CoRh2F11", "space_group": "Iba2", "property": "band gap", "method": {"name": "HSE06, without phonons or spin–orbit coupling", "program": "dft", "known_error": "In our tests HSE06 and r²SCAN disagreed on which magnets are half-metals, as on Co₂MnSi and Co₂FeSi, and we have no test of one spin's gap against measurement."}, "notes": ["HSE06 exaggerates a metal's splitting of the spins, and can make a half-metal of one that really has no such gap, or no moments.", "The calculation keeps the crystal's symmetry, so it could miss a gap that needs orbitals or charges to order, or atoms to pair.", "Spin–orbit coupling, which is left out, can open a gap in a partly filled 4d or 5d shell.", "An atomic sphere holds only a third to three quarters of a 4d or 5d ion's spin.", "The remaining notes are on the crystal's structure and ground state.", "r²SCAN+U+rVV10 can choose the wrong magnetic order, or give one to a crystal that really has none.", "With a U, an order of the d orbitals can distort a crystal far more than it really does."], "caution": "The crystal's structure or ground state is in some doubt; see the notes after the results.", "values": {"band_gap_eV": 0.0, "gap_of_one_spin_eV": 3.83, "sizes_of_the_largest_moments_within_atomic_spheres_μB": {"Co": 2.75, "Rh": 0.76, "F": 0.14}}, "structure": {"cell": {"a": 8.362, "b": 8.615, "c": 9.495}, "sites": [["Co", "4a", 0, 0, 0], ["Rh", "8c", 0.1772, 0.3453, 0.2329], ["F", "4b", 0, 0.5, 0.1993], ["F", "8c", 0.0589, 0.2, 0.1168], ["F", "8c", 0.0764, 0.2851, 0.3957], ["F", "8c", 0.1651, 0.0351, 0.8391], ["F", "8c", 0.1779, 0.3073, 0.752], ["F", "8c", 0.2213, 0.0754, 0.5699]], "relaxed_in": "r²SCAN+U+rVV10 (U = 2.3 eV on Co)", "starting_structure": "a calculated one from the Alexandria database"}, "ground_state": {"method": "r²SCAN+U+rVV10", "program": "dft", "energy_above_hull_meV_per_atom": 114, "band_gap_eV": 0.0, "magnetic_order": "ferromagnetic"}, "notes_on_the_results": {"notes": ["The bands touch, cross or nearly do, so any gap is under 0.05 eV.", "The band edges aren't followed once the gap has closed, so how far the bands overlap or have crossed is unknown.", "It is a half-metal in HSE06: the majority spin has a gap of 3.83 eV, with the Fermi level about 1.2 eV above the gap's lower edge.", "In r²SCAN+U+rVV10 it is a half-metal too.", "The remaining notes are on the crystal's structure and ground state.", "The crystal's relaxation began in space group Ibam with 28 atoms in the primitive cell, and didn't keep that symmetry.", "The crystal comes out as a metal with its U, which suits insulators: a U favours moments, and an order of charges or orbitals that would open a gap can be missed.", "The ground state leaves out spin–orbit coupling, which is strong on Rh, and can change or remove the moments, and with them the order and any gap."]}, "run_times": {"this_property": ["HSE06 single point with band energies, 2 runs (28 atoms, 4×4×4 k-mesh, bands at 8 k-points, spin-polarised): 2.8 to 3.3 min each on 32 vCPUs.", "PBEsol+U single point, 5 runs (28 atoms, 2×2×2 k-mesh, spin-polarised): 25 to 30 s each on 4 vCPUs, summing to 2.2 min.", "PBEsol+U search for the lowest filling of the orbitals (28 atoms, 2×2×2 k-mesh, spin-polarised, light settings): 7.3 min on 4 vCPUs (Intel Xeon).", "Together these used 3.9 vCPU-hours."]}}